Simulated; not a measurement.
{"formula": "KHSO5·H2O", "space_group": "C2/c", "property": "band gap", "method": {"name": "HSE06, without phonons or spin–orbit coupling, but for the values that name the coupling", "program": "dft"}, "notes": ["Coordinates of k are in the reciprocal axes of the conventional cell."], "values": {"band_gap_eV": 7.14, "gap_type": "indirect, but nearly direct", "valence_top_at": "zone-boundary point k = (0.5, 0.5, 0)", "conduction_bottom_at": "zone-boundary point k = (1, 0, 0)", "least_direct_gap_eV": 7.16, "least_direct_gap_at": "zone-boundary point k = (1, 0, 0)", "band_gap_with_spin_orbit_eV": 7.14}, "structure": {"cell": {"a": 18.001, "b": 7.646, "c": 7.313, "beta": 90.66}, "sites": [["K", "8f", 0.1802, 0.1194, 0.3776], ["H", "8f", 0.0382, 0.1806, 0.0525], ["H", "8f", 0.047, 0.3782, 0.3762], ["H", "8f", 0.0488, 0.3126, 0.5741], ["S", "8f", 0.1516, 0.3595, 0.8568], ["O", "8f", 0.0409, 0.2718, 0.4486], ["O", "8f", 0.0787, 0.4119, 0.7873], ["O", "8f", 0.0888, 0.1235, 0.0424], ["O", "8f", 0.1369, 0.275, 0.0597], ["O", "8f", 0.1856, 0.2237, 0.7477], ["O", "8f", 0.2002, 0.4983, 0.41]], "relaxed_in": "r²SCAN+rVV10", "starting_structure": "a calculated one from the Materials Project"}, "ground_state": {"method": "r²SCAN+rVV10", "program": "dft", "energy_above_hull_meV_per_atom": 96, "band_gap_eV": 5.45, "magnetic_order": "none"}, "notes_on_the_results": {"notes": ["Spin–orbit coupling doesn't change the gap in r²SCAN on this structure, and so is taken not to change HSE06's."], "on_the_method": {"known_error": "In our tests on 19 crystals other than halides to which it gave over 6 eV, HSE06 missed the measured gap, mostly an edge of absorption, by 0.65 eV on average, and was usually too narrow."}}, "run_times": {"this_property": ["HSE06 single point with band energies (44 atoms, 15 k-points, bands at 5 k-points): 32 s on 16 vCPUs (AMD EPYC).", "r²SCAN single point, 2 runs (44 atoms): 8 s (24 k-points) and 15 s (72 k-points) on 16 vCPUs (AMD EPYC).", "r²SCAN single point with band energies, 2 runs (44 atoms, 24 k-points): 11 s (bands at 24 k-points) and 20 s (bands at 64 k-points) on 16 vCPUs (AMD EPYC).", "r²SCAN+SOC single point with band energies (44 atoms, 24 k-points, with a search for the band edges over many further k-points): 32 s on 16 vCPUs (AMD EPYC).", "Together these used 31 vCPU-minutes.", "Of these, the runs added for a study of the band edges with spin–orbit coupling (methods run: r²SCAN, r²SCAN+SOC) used 23 vCPU-minutes.", "A calculation may also rest on runs that weren't added for it."]}}